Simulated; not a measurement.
{"formula": "Cu2Au4Ga", "space_group": "I4/mmm", "property": "relaxed structure and formation energy", "method": {"name": "r²SCAN", "program": "dft", "known_error": "On alloys and other crystals with few anions or none in our tests, it missed measured formation enthalpies by 0.05 eV per atom and volumes by 1.5% on average. Its competing phases and elements may have used any of our builds. Put on one zero, their energies agreed within 0.13 meV per atom in nine of ten, but about one magnetic run in fifty ended in another state."}, "notes": ["A learned potential took the relaxation's first steps, and DFT finished it. No distortion of lower symmetry was looked for, except any that an order of spins or orbitals brings, so the crystal may be unstable against one.", "The values with spin–orbit coupling rest on a further run, with no atom moved. All the others leave it out.", "The hull is built from a list of measured and predicted phases of these elements, in the same method. Most of those were relaxed by a learned potential and then loosely by DFT, which in a few left the potential's cell as it was.", "In our tests the cohesive energies of 22 transition metals missed by 0.4 eV per atom on average, and a compound carries its elements' errors in proportion.", "The states at the Fermi level are averaged over about 0.1 eV.", "The formation energy is relative to fcc Cu, fcc Au and α-Ga.", "Our list of phases has no other structure of this formula, so none was compared."], "values": {"formation_energy_eV_per_atom": -0.06, "energy_above_hull_meV_per_atom": 40, "cohesive_energy_eV_per_atom": 3.53, "band_gap_eV": 0.0, "states_at_fermi_level_per_eV_per_atom": 0.31, "unenhanced_sommerfeld_coefficient_mJ_per_K2_per_mol_of_atoms": 0.74, "density_g_per_cm3": 14.17, "volume_Å3_per_atom": 16.49, "magnetic_order": "none", "formation_energy_with_spin_orbit_eV_per_atom": -0.065, "band_gap_with_spin_orbit_eV": 0.0, "states_at_fermi_level_with_spin_orbit_per_eV_per_atom": 0.31, "dimensions_of_bonding": 3, "is_polar": false, "nearest_neighbours_Å": {"Au–Ga": 2.67, "Cu–Au": 2.67}, "neighbours": {"Cu": "8 Au at 2.67 Å and 2 Ga at 2.92 Å", "Au": "4 Cu at 2.67 Å, 2 Ga at 2.67 Å and 4 Au at 2.92 Å", "Ga": "8 Au at 2.67 Å and 4 Cu at 2.92 Å [cuboctahedron]"}, "shortest_distances_of_other_pairs_Å": {"Cu–Cu": 3.39}, "lowest_mixture_of_other_formulas": [{"formula": "Cu2Au3", "space_group": "I4/mmm", "share_of_atoms": 0.357, "formation_energy_eV_per_atom": -0.05, "structure_is_from": "Alexandria"}, {"formula": "Au3Ga2", "space_group": "Pnma", "share_of_atoms": 0.357, "formation_energy_eV_per_atom": -0.187, "structure_is_from": "Alexandria"}, {"formula": "CuAu", "space_group": "P4/mmm", "share_of_atoms": 0.286, "formation_energy_eV_per_atom": -0.055, "structure_is_from": "the Materials Project"}], "energy_above_that_mixture_meV_per_atom": 40}, "structure": {"cell": {"a": 5.834, "c": 6.781}, "sites": [["Cu", "4c", 0, 0.5, 0], ["Au", "8f", 0.25, 0.25, 0.25], ["Ga", "2a", 0, 0, 0]], "relaxed_in": "r²SCAN", "before_relaxation": {"source": "a calculated one from the Alexandria database", "space_group": "I4/mmm", "cell": {"a": 5.837, "c": 7.051}, "sites": [["Cu", "4c", 0, 0.5, 0], ["Au", "8f", 0.25, 0.25, 0.25], ["Ga", "2a", 0, 0, 0]]}}, "notes_on_the_results": {"notes": ["No lower state came from starting with parallel spins."]}, "run_times": {"relaxation_and_ground_state": ["The learned potential PET-MAD, first guess at the structure, which DFT may not use (7 atoms): 8 s on 4 vCPUs (Intel Xeon).", "r²SCAN single point, 5 runs (7 atoms): from 8 s (7×7×7 k-mesh, light settings) to 14 s (9×9×9 k-mesh) on 4 vCPUs (AMD EPYC), summing to 52 s.", "r²SCAN relaxation (7 atoms, 7×7×7 k-mesh, 8 steps): 20 s on 4 vCPUs (AMD EPYC).", "r²SCAN relaxation (7 atoms, 9×9×9 k-mesh, 6 steps): 11 s on 16 vCPUs (AMD EPYC).", "r²SCAN single point with band energies (7 atoms, 384 k-points, bands at 163 k-points): 20 s on 4 vCPUs (AMD EPYC).", "r²SCAN single point with density of states (7 atoms, 6×6×6 k-mesh, 12×12×12 k-mesh for the density of states): 17 s on 4 vCPUs (AMD EPYC).", "r²SCAN+SOC single point with density of states (7 atoms, 6×6×6 k-mesh, 12×12×12 k-mesh for the density of states): 20 s on 16 vCPUs (AMD EPYC).", "Together these used 16 vCPU-minutes."]}}